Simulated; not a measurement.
{"fragment": "CH3O", "formula": "CH3O", "covered_by": "N(CH3)2*, 4 in the cell, or 3.6 a nm²", "face": "Mo(321)", "about": "Part of a network of reactions for the thermal atomic layer deposition of Mo on itself. The slab was cut from the crystal at rev-vdW-DF2's lattice (a = 3.149 Å), and is 8.2 Å thick, with its lowest 45% of atoms held. It has narrow (110) terraces, between close-packed steps. In rev-vdW-DF2's tests of this slab with Cl, CO and an adatom, a finer k-mesh than the energies' moved an energy of adsorption by up to 0.02 eV (0.9%), a wider cell (where the site was the same) by 0.010 eV (0.5%), and more held layers by 0.007 eV (0.4%), where the percentages are of those energies' mean size.", "method": "Plane-wave PAW DFT in our DFT code. rev-vdW-DF2 made the structures and vibrations, from starts that learned potentials proposed, and r²SCAN+rVV10, optB88-vdW and RPBE are single points on those structures. optB88-vdW is close kin to rev-vdW-DF2, so their agreement shows little. RPBE has no dispersion, so it binds large fragments too weakly, to the slab and to each other. A star marks what is adsorbed. Energies are electronic, with no zero-point energy unless they say so. PET-MAD ran with D3 dispersion. The slab is Mo66, with its lowest 30 atoms held, in a cell of 1.11 nm² by 25 Å, with a dipole correction. Its k-mesh is 2×2 shifted for structures and 3×3 for energies, which are extrapolated from a Gaussian smearing of 0.2 eV. Each energy had a search for lower electronic states. rev-vdW-DF2's also tested for a magnet, and the other methods have spin only where it found one. In a bond or a structure the slab's atoms are marked (s) and the layer's (l), and z is from the slab's highest atom under the layer alone. Atoms count as bonded within 1.22 times the sum of their covalent radii plus 0.1 Å, and hollows of different stacking aren't told apart. Wavenumbers are with the slab held still, so by the reduced mass the stretch of a bond to one of its atoms is too low, by up to about half where that atom is much the lighter. The layer is held still too, so the stretch of a heavy atom's bond to one of its light atoms can be several times too low. The layer's copies are spectators, and whatever the equation names is added to them. Every structure has that same count, which stay whole on the slab but are arranged anew, and its energy is taken against the layer alone, as its own search arranged it, which needn't be the lowest way. What is added can squeeze the spectators into the rest of a small cell, which can cost more than on a wide face at this coverage. Only a metal atom that is added, bare or in a complex, may bond to spectators, and not if one of its ligands is their like. Any other bond to one counts as another species, and so as another step. Whether such a layer would form, or last at a process's temperature, isn't tested here.", "the_layer_alone_in_rev-vdW-DF2": {"copies_by_their_bonds": {"N to 2 Mo": 4}}, "known_errors": ["Against 9 binding energies of H, O and small molecules on Ru, Rh and Ir, derived from measurements, the mean absolute error was 0.33 eV (29% of the mean size) in rev-vdW-DF2, 0.49 (43%) in r²SCAN+rVV10, 0.33 (29%) in optB88-vdW and 0.29 (25%) in RPBE. In rev-vdW-DF2, all of them were too strong. RPBE's error is mostly that of NH₃ and two alkanes, which it binds too weakly or not at all. In rev-vdW-DF2, 7 differences between them of over 0.2 eV (0.61 on average) were 25% off, and 100% had the right sign. So rev-vdW-DF2 missed our pass mark (0.2 eV and 25%, with differences under 50% off and 85% right in sign). Trends between faces are barely tested. No measured case had a halogen, a precursor or a large ligand, or was on Mo or a compound.", "That check is of clean faces. Among spectators only two values were checked, water's binding among O on Ru and CO's barrier to burning among O on Rh (with 0.44 of a layer, against the measured 0.5), and the mean absolute error was 0.18 eV (20% of the mean size) in rev-vdW-DF2, 0.33 (37%) in r²SCAN+rVV10, 0.18 (21%) in optB88-vdW and 0.27 (30%) in RPBE. These are too few for a pass.", "A lower arrangement may exist. A fragment that is no step's reactant has seldom had such a start.", "Of 161 random states and tops on covered faces, a search twice as long from another seed found one lower by over 0.1 eV for 29 (18%), by 1.12 eV at most, and only a higher one for 25. It found one for 1 of the 2 that had none.", "In 14 random cases with no spin in the narrower cells, VASP's r²SCAN+rVV10 gave the saddles' heights over their two ends within 0.008 eV of this program's on average (1.0% of their mean size), and 0.04 eV at worst."], "search": "The learned potential PET-MAD relaxed 68 starts, and then 48 changes to the lowest. Some were set aside, as it broke up (1 start). Another learned potential relaxed the lowest again. DFT relaxed 3 of the proposed structures.", "reaction": "CH4(g) + H2O(g) → CH3O* + 1.5 H2(g)", "its_energy_eV": {"covered": {"rev-vdW-DF2": -0.18, "r²SCAN+rVV10": -0.31, "optB88-vdW": -0.29, "RPBE": 0.98, "range": "1.29 eV, 293% of their mean size (0.13 eV without RPBE)", "signs": "differ, but only by RPBE's"}, "clean": {"rev-vdW-DF2": -0.82, "r²SCAN+rVV10": -0.89, "optB88-vdW": -0.92, "RPBE": -0.17}}, "rise_from_the_clean_face_eV": {"rev-vdW-DF2": 0.64, "r²SCAN+rVV10": 0.58, "optB88-vdW": 0.63, "RPBE": 1.15, "range": "0.57 eV, 76% of their mean size (0.06 eV without RPBE)", "signs": "agree"}, "in_rev-vdW-DF2": {"bonded": "O to 2 Mo", "bonded_on_the_clean_face": "O to 2 Mo", "bonds_to_the_slab_Å": {"O5–Mo(s)": [2.12, 2.12]}, "own_bonds_Å": {"C1–H2": 1.1, "C1–H3": 1.1, "C1–H4": 1.1, "C1–O5": 1.44}, "bader_charge_e": -0.64, "bader_charges_e": {"C1": 0.46, "H2": 0.0, "H3": 0.01, "H4": -0.01, "O5": -1.1}, "work_function_eV": {"the_layer_alone": 3.26, "with_it": 3.22}, "wavenumbers_cm-1": "146 219 232 256 377 388 956 1108 1133 1402 1413 1425 2876 2946 2954", "to_the_nearest_spectators_Å": ["C1–H(l) 2.53", "H2–H(l) 2.57", "O5–N(l) 2.88"], "structure_Å": "C1 0.00 0.00 1.85; H2 1.02 -0.19 1.47; H3 -0.30 1.00 1.50; H4 0.01 -0.01 2.96; O5 -0.90 -1.01 1.37; Mo(s) -2.41 -0.62 -0.07; Mo(s) -0.33 -2.43 -0.09; H(l) 0.54 -2.09 3.18; H(l) 3.19 1.02 2.13; N(l) -3.53 0.13 1.61"}, "run_times": ["a search for a fragment's layers with the learned potential PET-MAD (156 atoms): 4,475 s on 16 vCPUs (AMD EPYC).", "anneals by molecular dynamics, and relaxations with a learned potential, and not DFT (102 atoms): 119 s on one shared H100.", "relaxations with a learned potential, and not DFT, 2 runs (102 to 107 atoms): 2 s each on one shared H100.", "rev-vdW-DF2 relaxation of a slab in our DFT code, 7 runs (102 to 107 atoms): 77 to 244 s each on 16 vCPUs (AMD EPYC, Intel Xeon).", "rev-vdW-DF2 single point on a slab in our DFT code, with a search for lower electronic states, 3 runs (102 to 107 atoms): 28 to 758 s each on 16 vCPUs (AMD EPYC, Intel Xeon).", "a search for a fragment's poses with the learned potential PET-MAD (71 atoms): 129 s on 16 vCPUs (Intel Xeon).", "a search for a fragment's poses among spectators with the learned potential PET-MAD (107 atoms): 1,088 s on 16 vCPUs (Intel Xeon).", "r²SCAN+rVV10 single point on a slab in our DFT code, with a search for lower electronic states, 2 runs (102 to 107 atoms): 228 to 273 s each on 16 vCPUs (AMD EPYC, Intel Xeon).", "optB88-vdW single point on a slab in our DFT code, with a search for lower electronic states, 2 runs (102 to 107 atoms): 90 to 95 s each on 16 vCPUs (AMD EPYC).", "RPBE single point on a slab in our DFT code, with a search for lower electronic states, 2 runs (102 to 107 atoms): 50 to 81 s each on 16 vCPUs (AMD EPYC).", "rev-vdW-DF2 force constants of an adsorbate by finite differences in our DFT code (107 atoms): 572 s on 16 vCPUs (AMD EPYC)."]}